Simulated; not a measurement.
{"step": "Si–H + H′₂ → Si–H′ + HH′", "site": "a dangling bond on Si, backed by two O and one Si", "place": "1.4 Å into the amorphous SiO₂ from interface 1, strained Si₀.₇₅Ge₀.₂₅(110) under SiO₂", "stack": "SiO₂ on strained Si₀.₇₅Ge₀.₂₅(110)", "series": ["a molecule that takes the H off one passivated site (at H123, a dangling bond on Si, backed by two O and one Si) in a stack of SiO₂ on strained Si₀.₇₅Ge₀.₂₅(110), by the molecule", "the step X–H + H′₂ → X–H′ + HH′ (X is the site's own atom), at the dangling bonds in a stack of SiO₂ on strained Si₀.₇₅Ge₀.₂₅(110)", "X–H + H′₂ → X–H′ + HH′ (X is the site's own atom), at the dangling bond that H123 leaves in a stack of SiO₂ on Si(110), and in stacks of the same bonding, by the channel's share of Ge"], "model": "The clean cell has 231 atoms and is 10.9 × 11.5 Å in the plane. It repeats 19 Å of Si₀.₇₅Ge₀.₂₅ and 12 Å of amorphous SiO₂, with no vacuum. In the plane the Si₀.₇₅Ge₀.₂₅ has r²SCAN's lattice constant of Si (a = 5.444 Å). The alloy has its share of Ge in each plane, at random, but its atoms that bond to the film's anions are all Si, and so are those that bear H. Its band edges are those of a 16-atom cell, which in r²SCAN lay within 0.06 eV (about 10% of the gap) of the mean of six random 64-atom ones. The film is one small, fully bonded network of about 2.3 g/cm³, which stands in for the glass. The channel's atoms with one, two and three bonds to O number 10, 1 and 0 at interface 1, and 10, 0 and 0 at interface 2. The cell has the bonds of a model of SiO₂ on Si(110). That is one of 48 networks that were annealed by switching bonds under a model of springs, with six H atoms on chosen sorts of site. The learned potential PET-MAD relaxed the lowest, and r²SCAN chose among eight for a low energy, a clean gap, a small field in the channel and a usual density. The cell was aged until 47 anneals and pushes with PET-MAD proposed nothing that r²SCAN put 0.01 eV lower. r²SCAN then relaxed its atoms and its period. A real interface has many local structures, and this is only one.", "method": "Plane-wave PAW DFT in our DFT code, with waves that fade out about a cutoff of 510 eV and end at 561, the one k-point (¼, ¼, ¼) and 0.01 eV of Gaussian smearing. A model of springs sketched routes for this step, with its possible partners and the sides from which they meet. PET-MAD and another learned potential followed those, and proposed 2 routes. The meta-GGA r²SCAN took a single point at each one's top, and relaxed the ends of each, with all atoms free in a fixed lattice. It ran a climbing-image nudged elastic band of five inner images on 2 of them, and the one with about the lowest top is given, with a preference for the named bonds and for low ends. The screened hybrid HSE06 then relaxed that route's ends and band again. The values in the double range-separated hybrid HISS are single points on HSE06's structures. The values in r²SCAN+rVV10 and the GGA RPBE are single points on r²SCAN's structures. The periodic images of each stage's fitted dipole are removed by this study's own model of layered dielectrics. Every functional's start, top and end were solved with a search for lower electronic states. This is one step at one site of one model, and another mechanism can be lower. The energies have no vibrations, tunnelling or temperature.", "known_errors": "Against 10 measured activation energies of H₂'s reaction with dangling bonds and of the H's loss, with zero-point terms, HSE06 was 0.35 eV off on average (16% of their size). That missed our marks, but beat predicting no change between like cases. The others' mean misses were: HISS 0.36 eV (17%), r²SCAN 0.39 eV (18%). At the Si and Ge of a channel, its barriers counted from H₂ in the gas were on average 0.33 eV too low (21%), and its energies to free an H atom 0.48 eV too high (18%). Some of the measured barriers count from H₂ dissolved in the oxide, which could move that first error by 0.1 eV (6%) either way. Those are all in Si, SiGe, SiC or SiO₂, and no other material's, passivant's or step's energy was checked. In 162 cases drawn at random, a wider search from another seed found a top over 0.1 eV lower in r²SCAN for 11, by up to 1.05 eV (65% of its barrier). In 124 cases, VASP's r²SCAN barrier on the same structures differed by 0.01 eV on average (0.9%).", "conventions": "The reaction energy is the end's less the start's. Each is this route's own local minimum, with the reactants or the products side by side, and their lowest form can lie well under it. Atoms keep their numbers in the clean stack, but for added ones and the site's own H, which follow those, and z runs across the layers. Each near atom is given in one periodic image, so a bond may cross the cell's edge. An IAO charge is an atom's charge in our DFT code's intrinsic atomic orbitals.", "bonds_in_HSE06": {"broken": ["Si122–H232", "H233–H234"], "formed": ["Si122–H233", "H232–H234"]}, "barrier_eV": {"HSE06": 1.98, "HISS": 2.18, "r²SCAN": 1.93, "r²SCAN+rVV10": 1.93, "RPBE": 1.81}, "reverse_barrier_eV": {"HSE06": 2.41, "HISS": 2.57, "r²SCAN": 2.37, "r²SCAN+rVV10": 2.36, "RPBE": 2.4}, "reaction_energy_eV": {"HSE06": -0.43, "HISS": -0.39, "r²SCAN": -0.44, "r²SCAN+rVV10": -0.43, "RPBE": -0.59}, "eV over the neutral passivated site alone and H₂ in the gas": {"start": {"HSE06": 0.52, "HISS": 0.45, "r²SCAN": 0.47, "r²SCAN+rVV10": 0.37, "RPBE": 0.87}, "top": {"HSE06": 2.5, "HISS": 2.63, "r²SCAN": 2.4, "r²SCAN+rVV10": 2.3, "RPBE": 2.68}, "end": {"HSE06": 0.09, "HISS": 0.06, "r²SCAN": 0.03, "r²SCAN+rVV10": -0.06, "RPBE": 0.28}}, "agreement_of_the_functionals": {"spread_of_the_barrier": "0.37 eV, or 19% of HSE06's barrier", "all_give_the_reaction_energy_one_sign": true}, "paths": {"HSE06": {"distance_along_it_angstrom": [0.0, 1.45, 3.03, 4.21, 5.3, 6.44, 7.35], "uncorrected_energy_eV": [0.0, 0.28, 1.98, 0.16, -0.3, -0.41, -0.43], "lengths_angstrom": {"Si122–H232": [1.47, 1.47, 1.64, 2.44, 2.78, 3.22, 2.93], "Si122–H233": [3.07, 2.79, 1.73, 1.48, 1.48, 1.47, 1.47], "H232–H234": [2.1, 1.82, 1.12, 0.74, 0.74, 0.74, 0.74], "H233–H234": [0.74, 0.74, 1.01, 1.8, 2.2, 2.59, 2.89]}}, "r²SCAN": {"distance_along_it_angstrom": [0.0, 0.97, 1.89, 3.77, 5.12, 6.73, 7.9], "uncorrected_energy_eV": [0.0, 0.03, 0.16, 1.93, 0.06, -0.41, -0.44], "lengths_angstrom": {"Si122–H232": [1.47, 1.46, 1.47, 1.64, 2.48, 3.03, 2.92], "Si122–H233": [3.08, 3.01, 2.86, 1.73, 1.48, 1.48, 1.48], "H232–H234": [2.1, 2.1, 1.93, 1.12, 0.74, 0.74, 0.74], "H233–H234": [0.74, 0.74, 0.74, 1.01, 1.88, 2.54, 2.9]}}}, "hydrogen's_vibrations_in_r²SCAN": {"moving_atoms_with_all_others_held": ["H232", "H233", "H234"], "harmonic_modes_per_cm": {"start": [317, 347, 491, 572, 594, 810, 864, 2273, 4441], "top": ["1274i", 393, 618, 786, 1182, 1307, 1645, 1936, 2060], "end": [171, 233, 293, 347, 468, 762, 837, 2221, 4417]}, "zero_point_energy_to_add_eV": {"barrier": {"H": -0.048, "D": -0.034}, "reverse_barrier": {"H": 0.011, "D": 0.008}, "reaction_energy": {"H": -0.06, "D": -0.042}}}, "rates": {"about": "Estimates as (kT/h) exp(−barrier/kT), with any zero-point term above, and with no entropy or tunnelling. They are for atoms that already lie as at that end, so the supply of a reactant isn't in them. A barrier under 0.15 eV has none, nor has a path with no top between its ends, or an end that is held or that lies over a dip. The isotope ratio is from the harmonic partition functions of the modes above. An error of 0.1 eV is a factor of 18 at 125 °C, and of 6 at 400 °C.", "forward at 125 °C": {"log10_per_second": {"HSE06": -11.5, "HISS": -14.1, "r²SCAN": -10.9, "r²SCAN+rVV10": -10.9, "RPBE": -9.4}, "spread_in_decades": 4.7, "rate_over_that_with_D_for_every_moving_H": 2.5}, "forward at 400 °C": {"log10_per_second": {"HSE06": -1.3, "HISS": -2.8, "r²SCAN": -0.9, "r²SCAN+rVV10": -0.9, "RPBE": 0.0}, "spread_in_decades": 2.8, "rate_over_that_with_D_for_every_moving_H": 2.2}, "reverse at 125 °C": {"log10_per_second": {"HSE06": -17.7, "HISS": -19.8, "r²SCAN": -17.2, "r²SCAN+rVV10": -17.1, "RPBE": -17.6}, "spread_in_decades": 2.7, "rate_over_that_with_D_for_every_moving_H": 2.0}, "reverse at 400 °C": {"log10_per_second": {"HSE06": -5.0, "HISS": -6.2, "r²SCAN": -4.7, "r²SCAN+rVV10": -4.6, "RPBE": -4.9}, "spread_in_decades": 1.6, "rate_over_that_with_D_for_every_moving_H": 2.0}}, "electrons_in_HSE06": {"gap of Si₀.₇₅Ge₀.₂₅, eV": 0.9, "start": {"iao_charges": {"H232": -0.16, "H233": 0.02, "H234": -0.02, "Si122": 1.21}}, "top": {"iao_charges": {"H232": -0.18, "H233": -0.12, "H234": 0.13, "Si122": 1.31}}, "end": {"iao_charges": {"H232": -0.01, "H233": -0.15, "H234": 0.01, "Si122": 1.19}}}, "ends_in_HSE06": {"start": [{"atom": "H232", "bonds_angstrom": {"Si122": 1.466}}, {"atom": "H233", "bonds_angstrom": {"H234": 0.742}}, {"atom": "H234", "bonds_angstrom": {"H233": 0.742}}, {"atom": "Si122", "bonds_angstrom": {"H232": 1.466, "O228": 1.614, "O189": 1.625, "Si113": 2.362}, "bond_angles_degrees": [105.3, 106.3, 110.1, 110.5, 111.0, 113.4]}], "end": [{"atom": "H232", "bonds_angstrom": {"H234": 0.744}}, {"atom": "H233", "bonds_angstrom": {"Si122": 1.473}}, {"atom": "H234", "bonds_angstrom": {"H232": 0.744}}, {"atom": "Si122", "bonds_angstrom": {"H233": 1.473, "O228": 1.621, "O189": 1.627, "Si113": 2.329}, "bond_angles_degrees": [104.1, 107.2, 107.2, 112.1, 112.7, 112.9]}]}, "near_atoms_in_HSE06_angstrom": {"start": {"H234": [-1.42, 0.15, -1.41], "H233": [-1.59, -0.57, -1.42], "H232": [0.21, 0.18, -0.08], "Si122": [1.39, 0.03, -0.94], "O202": [-0.78, -1.74, 1.43], "O189": [2.06, -1.39, -0.54], "O228": [2.32, 1.3, -0.61], "O163": [-1.52, 0.95, 2.14], "Si130": [-1.85, -0.64, 1.96], "O175": [-3.01, -0.68, 0.81], "O193": [-1.35, 2.29, -1.98], "Si113": [0.74, 0.04, -3.21], "O205": [-1.29, -2.52, -2.22], "O207": [-3.24, 1.8, -0.27], "H129": [1.33, 1.31, 3.41], "Si142": [-3.86, 0.3, -0.18], "Si118": [-0.47, 2.06, -3.36], "Si155": [-2.49, 2.98, -1.08], "Si117": [-0.36, -2.02, -3.49], "Si157": [2.93, -2.62, -1.11], "Si154": [2.86, 2.77, -0.97], "O166": [-1.64, -3.83, -0.05], "O176": [-3.97, -0.26, -1.68], "O128": [1.74, 2.17, 3.38], "Si137": [-1.93, -3.87, -1.61], "O225": [0.38, -0.75, 4.62], "O160": [4.16, 1.39, 2.52], "O178": [2.97, -0.95, 4.34], "Si140": [3.34, 2.37, 3.5], "Si134": [1.78, -0.87, 5.43], "O165": [5.08, -1.02, 2.7]}, "top, those over 0.1 Å from the start": {"H234": [0.0, 0.0, 0.0], "H233": [-0.39, -0.11, -0.93], "H232": [0.88, 0.12, 0.68], "O228": [2.07, 1.42, -0.71], "H129": [1.38, 1.26, 3.21], "O176": [-3.83, -0.24, -1.72]}, "end, those over 0.1 Å from the start": {"H234": [1.46, -0.54, 2.04], "H233": [-0.04, 0.04, -0.37], "H232": [1.96, -0.04, 1.82], "Si122": [1.27, 0.01, -1.03], "O228": [2.08, 1.34, -0.56], "O205": [-1.28, -2.42, -2.18], "H129": [1.41, 1.34, 3.18], "Si154": [2.76, 2.74, -0.95], "O176": [-3.83, -0.24, -1.72]}}, "other_routes_in_r²SCAN": ["Its top lies 0.00 eV over the given one's."], "run_times": ["r²SCAN relaxation in our DFT code (231 atoms): 51 s on 16 vCPUs (AMD EPYC).", "r²SCAN single point with a search for lower states in our DFT code, 4 runs (231 to 233 atoms): 155 to 300 s each on 16 vCPUs (AMD EPYC, Intel Xeon).", "sketches of the reaction's routes from a model of springs: 6 s on 2 vCPUs (AMD EPYC).", "searches for saddles and their ends with a learned potential, and not DFT (233 atoms): 22 s on one shared H100.", "r²SCAN single point in our DFT code, 2 runs (233 atoms): 62 to 83 s each on 16 vCPUs (AMD EPYC 9755, Intel Xeon).", "r²SCAN relaxation of a reaction's end in our DFT code, 4 runs (233 atoms): 84 to 310 s each on 16 vCPUs (AMD EPYC 9755, Intel Xeon).", "search of the reaction's routes with the learned potential PET-MAD (233 atoms): 974 s on 16 vCPUs (AMD EPYC).", "r²SCAN elastic band in our DFT code, 2 runs (233 atoms): 1,172 to 2,232 s each on 16 vCPUs (AMD EPYC, Intel Xeon).", "HSE06 relaxation in our DFT code (231 atoms): 279 s on 16 vCPUs (AMD EPYC).", "HSE06 single point with a search for lower states in our DFT code (231 atoms): 31 s on one H200.", "HSE06 relaxation of a reaction's end in our DFT code, 2 runs (233 atoms): 389 to 518 s each on 16 vCPUs (Intel Xeon).", "HSE06 elastic band in our DFT code (233 atoms): 140 s on one H100.", "HSE06 single point with a search for lower states in our DFT code, 3 runs (233 atoms): 33 to 40 s each on one H100.", "HISS single point with a search for lower states in our DFT code, 3 runs (233 atoms): 48 to 50 s each on one H100.", "HISS single point with a search for lower states in our DFT code (231 atoms): 48 s on one H200.", "RPBE single point with a search for lower states in our DFT code, 4 runs (231 to 233 atoms): 112 to 151 s each on 16 vCPUs (AMD EPYC, Intel Xeon, Intel Xeon 6975P-C).", "r²SCAN+rVV10 single point with a search for lower states in our DFT code, 4 runs (231 to 233 atoms): 125 to 336 s each on 16 vCPUs (AMD EPYC, AMD EPYC 9755, Intel Xeon).", "r²SCAN displacements of hydrogen in our DFT code, 3 runs (233 atoms): 562 to 725 s each on 16 vCPUs (Intel Xeon)."]}